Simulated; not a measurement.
{"material": "amorphous SiO₂/largely crystalline HfO₂ with an oxide layer of 50% In and 50% Nb, at 10.9×10¹⁴ cations/cm²", "family": "thinner and thicker dipole layers between amorphous silica and largely crystalline hafnia", "design": {"dopant": "Nb", "codopant": "In", "share": 50, "cations": 12}, "added_cations_1e14_per_cm2": {"In": 5.44, "Nb": 5.44}, "method": "Learned potentials made this structure. NEP89 quenched the two films, and PET-MAD relaxed them, and then, with every mass set to 25 u, melted the middle of the stack at 5000 K, held it at 3200 K for 4.5 ps, cooled it to 1400 K in 9 ps and then to 100 K, and relaxed it. r²SCAN at 500 eV (PAW, Γ point, dipole correction) then relaxed it for up to 12 steps, towards 0.12 eV/Å. Atoms tagged 0 stayed where the potentials put them, and those tagged 2 moved as one body. The undoped stacks' and crystalline oxides' values were calculated beforehand in the DFT code, with the same PAW files. A threshold shift is the vacuum step of a blank, which is the same stack with a layer of HfO₂, less this stack's. The blank's layer has as many cations as this one. What HSE06 adds to the blank is taken from a blank with eight. No cell was tested for whether bonds still join the silica to the hafnia.", "check_against_measurements": "At this dose the method failed its check. With La, Al and Y, mean shifts from the blank were 0.37 V off, where predicting no shift gives 0.29, though the three came out in the measured order. From the stack with no layer, which wasn't the check's zero, they were 0.20 V off. The measured values were interpolated or scaled from other doses, and the other elements and quantities are unchecked at this one. No measured shift was compared for In. No measured shift was compared for Nb.", "limits": "There is no silicon channel, gate metal or fixed charge, and the layer was put at the interface by hand. The potentials have no explicit long-range electrostatics. PET-MAD's energies favour large dipoles more than r²SCAN's do, so it probably exaggerates differences between layers. The slab's free faces can set its gap. The melt's height is fixed by an assumed volume for each oxide, which the added thickness mostly repeats.", "note": "This is one small glass. Its step scatters from glass to glass by 0.6 to 1.2 V, depending on the layer, so only the mean of many is a prediction. A state's shares are as the DFT code divides it among the atoms, and another division would give other shares.", "zero_of_the_shifts": "The blank only adds HfO₂ to HfO₂, which should shift nothing, yet its vacuum step lies 0.41 ± 0.05 V from that of the stack with no layer, for an unknown cause. So the zero of these shifts is unsure by about that much, and those from the blank were mostly more negative than the measured ones. This layer's mean shift is negative from the blank and positive from the stack with no layer, so the calculation doesn't show which way it moves a threshold.", "threshold_shift_of_all_cells_V": {"mean": -0.185, "standard_error": 0.071, "cells": 127, "mean_from_the_stack_with_no_layer": 0.226}, "r2SCAN": {"vacuum_step_hafnia_less_silica_eV": -1.962, "slab_gap_eV": 2.901, "highest_filled_state_shares": {"O": 0.95, "Si": 0.03, "Hf": 0.0, "In": 0.01, "Nb": 0.0}, "lowest_empty_state_shares": {"O": 0.5, "Si": 0.0, "Hf": 0.1, "In": 0.36, "Nb": 0.04}, "threshold_shift_V": 1.869, "largest_force_left_eV_per_angstrom": 0.101, "dopants": {"In": {"effective_coordination_number": 4.81, "oxygen_bond_angstrom": 2.122, "share_of_its_oxygens_on_Si": 0.25, "share_of_its_oxygens_on_Hf": 0.57}, "Nb": {"effective_coordination_number": 4.72, "oxygen_bond_angstrom": 1.939, "share_of_its_oxygens_on_Si": 0.24, "share_of_its_oxygens_on_Hf": 0.55}}, "Si_O_Si_bridges": 42, "oxygens_on_one_Si": 12, "O_O_bonds": 0}, "HSE06_on_that_structure": {"vacuum_step_hafnia_less_silica_eV": -2.092, "slab_gap_eV": 3.987}, "structure_from_the_learned_potentials": {"cell_angstrom": [10.5, 10.5, 31.0], "elements": "O O O O Si O O Si O O O Si O O Si O O Si O O O O O O O O O O Si O Si O Si O O Si O Si O O O O Si O Si O O Si O O Si Si Si O O Si O O O O O Si Si O Si Si O Si Si Si O O O O O O O O O O O Hf Hf O Hf Hf O O O O O O O O O O O O O Hf O Hf O Hf O O O Hf O O O O Hf O O O O O Hf O Hf O Hf Hf Hf Hf Hf Hf Hf Hf O O O Hf Hf O O Hf O O O Hf O Hf In O O O O O In O Nb O O O O In Nb O O Nb O O O O O In O O Nb O O In Nb Nb O O O In", "tags": "101111010100111100110011010010011000100010010101010101110000000101001001112111112221212111222121222222121211122211112212112111112122122222221112111111111111111111111111111111111111", "positions_angstrom": [[1.148, 1.887, 10.028], [8.316, 8.392, 5.55], [4.255, 6.9, 12.187], [3.535, 9.22, 13.347], [1.397, 1.969, 11.641], [5.417, 4.494, 12.033], [6.318, 6.711, 5.372], [4.194, 7.703, 13.602], [1.421, 1.264, 5.626], [6.343, 0.058, 10.645], [6.534, 1.057, 6.051], [5.37, 5.598, 6.064], [2.053, 0.552, 12.083], [4.483, 5.567, 9.882], [7.913, 10.334, 10.928], [8.474, 5.212, 12.594], [9.181, 1.003, 5.692], [1.27, 0.757, 8.923], [8.801, 1.027, 10.234], [7.87, 2.499, 12.102], [0.269, 9.429, 5.827], [5.67, 9.144, 5.859], [1.75, 2.443, 21.318], [3.009, 7.484, 8.972], [2.613, 5.385, 7.667], [6.714, 6.641, 11.207], [7.86, 4.992, 8.228], [8.038, 2.604, 7.409], [5.232, 5.907, 11.329], [3.978, 0.631, 5.827], [2.709, 4.539, 6.283], [9.137, 6.16, 10.227], [2.625, 8.744, 9.9], [3.137, 3.019, 6.58], [5.168, 0.045, 8.124], [8.206, 8.943, 8.451], [1.406, 9.713, 9.407], [0.126, 0.5, 6.209], [1.202, 4.577, 5.69], [2.591, 0.856, 7.996], [1.365, 0.096, 16.769], [9.595, 8.329, 7.872], [6.825, 8.054, 6.133], [3.96, 9.614, 10.194], [2.78, 1.459, 6.495], [4.465, 1.748, 10.086], [8.992, 4.563, 5.888], [8.292, 6.482, 11.594], [10.44, 6.802, 5.898], [5.193, 4.66, 19.307], [10.389, 5.257, 6.371], [2.142, 9.505, 12.537], [3.793, 6.082, 8.507], [0.917, 9.338, 13.595], [9.352, 3.608, 9.986], [9.086, 2.412, 11.001], [3.939, 5.173, 5.395], [8.042, 10.459, 7.885], [7.034, 8.044, 7.762], [0.086, 0.824, 7.822], [4.993, 6.322, 7.464], [9.786, 8.22, 6.257], [7.77, 4.099, 6.878], [8.271, 8.984, 10.068], [9.235, 4.966, 9.098], [4.987, 0.282, 9.733], [6.305, 4.276, 6.22], [5.329, 0.082, 6.501], [8.286, 4.828, 14.152], [7.97, 1.132, 6.774], [10.423, 5.112, 8.006], [2.028, 8.382, 11.384], [10.089, 2.479, 17.067], [4.309, 3.486, 22.063], [5.65, 6.983, 25.574], [0.4, 6.395, 18.676], [5.496, 6.986, 17.285], [3.985, 9.406, 16.402], [4.32, 0.115, 21.849], [6.319, 8.969, 20.069], [8.412, 1.732, 23.812], [1.692, 8.728, 25.2], [4.279, 10.48, 24.101], [7.163, 4.34, 17.306], [9.526, 3.482, 24.101], [8.372, 5.137, 21.339], [5.69, 5.226, 23.618], [9.126, 8.919, 19.937], [6.795, 6.217, 20.662], [9.548, 6.814, 21.936], [8.092, 6.978, 25.626], [2.84, 10.479, 25.625], [3.163, 5.23, 23.813], [9.148, 3.451, 14.396], [0.399, 6.981, 25.572], [3.918, 4.65, 15.162], [5.65, 3.479, 25.576], [0.442, 8.728, 23.615], [2.84, 3.479, 25.628], [1.692, 5.229, 25.2], [8.091, 10.479, 25.624], [6.944, 8.728, 25.202], [2.955, 4.973, 17.82], [1.692, 1.727, 25.2], [2.232, 2.166, 18.452], [0.44, 5.23, 23.614], [9.349, 10.366, 17.714], [5.04, 5.198, 21.269], [4.424, 6.99, 22.013], [3.163, 1.731, 23.812], [8.414, 8.729, 23.811], [8.412, 5.23, 23.81], [7.758, 10.184, 19.383], [4.684, 2.061, 19.845], [4.202, 7.456, 19.387], [3.909, 9.862, 19.246], [8.091, 3.481, 25.628], [5.69, 1.721, 23.618], [4.658, 8.732, 20.983], [0.44, 1.72, 23.616], [6.813, 5.83, 18.561], [7.349, 0.948, 20.853], [6.943, 1.728, 25.202], [10.409, 1.672, 21.299], [7.926, 0.184, 16.399], [2.226, 6.695, 19.26], [5.848, 1.998, 21.517], [8.51, 3.088, 18.131], [4.277, 3.48, 24.104], [3.968, 3.271, 18.371], [2.84, 6.979, 25.626], [5.691, 8.727, 23.618], [9.842, 10.418, 22.044], [9.529, 10.48, 24.099], [6.943, 5.229, 25.202], [3.163, 8.729, 23.811], [0.4, 3.481, 25.57], [4.278, 6.981, 24.101], [5.65, 10.48, 25.574], [0.399, 10.48, 25.572], [8.636, 6.079, 15.106], [10.43, 8.577, 21.302], [9.818, 3.642, 21.929], [9.528, 6.98, 24.099], [4.325, 2.849, 11.752], [4.739, 2.266, 13.748], [1.72, 8.072, 20.651], [8.068, 7.074, 17.551], [2.322, 3.169, 12.056], [10.435, 8.172, 15.457], [6.917, 7.213, 15.726], [6.74, 4.448, 14.511], [4.79, 8.791, 17.878], [10.311, 2.151, 12.126], [9.482, 0.403, 14.731], [2.468, 7.452, 17.229], [8.554, 4.73, 19.427], [9.97, 6.662, 16.883], [2.67, 5.82, 16.125], [0.942, 0.341, 19.915], [8.406, 10.336, 12.515], [5.276, 3.353, 15.061], [6.845, 3.768, 21.579], [0.959, 5.445, 15.831], [9.594, 2.025, 19.532], [3.006, 7.19, 14.655], [6.57, 9.603, 17.528], [1.59, 4.393, 21.961], [7.386, 1.482, 17.934], [7.172, 1.616, 14.983], [0.565, 1.127, 18.025], [2.797, 5.262, 20.62], [7.951, 8.986, 15.118], [2.938, 0.948, 20.294], [8.558, 1.77, 13.762], [9.452, 8.934, 13.938], [5.632, 7.672, 14.25], [4.831, 2.616, 16.741], [8.948, 7.705, 12.557], [1.998, 8.956, 15.665]]}, "structure_after_r2SCAN": {"cell_angstrom": [10.5, 10.5, 31.0], "elements": "O O O O Si O O Si O O O Si O O Si O O Si O O O O O O O O O O Si O Si O Si O O Si O Si O O O O Si O Si O O Si O O Si Si Si O O Si O O O O O Si Si O Si Si O Si Si Si O O O O O O O O O O O Hf Hf O Hf Hf O O O O O O O O O O O O O Hf O Hf O Hf O O O Hf O O O O Hf O O O O O Hf O Hf O Hf Hf Hf Hf Hf Hf Hf Hf O O O Hf Hf O O Hf O O O Hf O Hf In O O O O O In O Nb O O O O In Nb O O Nb O O O O O In O O Nb O O In Nb Nb O O O In", "tags": "101111010100111100110011010010011000100010010101010101110000000101001001112111112221212111222121222222121211122211112212112111112122122222221112111111111111111111111111111111111111", "positions_angstrom": [[1.159, 1.849, 10.066], [8.316, 8.392, 5.55], [4.141, 6.773, 12.082], [3.412, 9.038, 13.355], [1.344, 1.886, 11.688], [5.405, 4.401, 11.957], [6.318, 6.711, 5.372], [4.032, 7.501, 13.527], [1.421, 1.264, 5.626], [6.308, 0.058, 10.618], [6.534, 1.057, 6.051], [5.37, 5.598, 6.064], [1.923, 0.44, 12.154], [4.445, 5.465, 9.836], [7.872, 10.311, 10.885], [8.326, 5.01, 12.455], [9.181, 1.003, 5.692], [1.27, 0.757, 8.923], [8.799, 0.987, 10.217], [7.804, 2.353, 12.091], [0.269, 9.429, 5.827], [5.67, 9.144, 5.859], [1.198, 1.694, 21.154], [3.033, 7.484, 8.969], [2.613, 5.385, 7.667], [6.637, 6.569, 11.142], [7.86, 4.992, 8.228], [8.038, 2.604, 7.409], [5.175, 5.805, 11.27], [3.978, 0.631, 5.827], [2.709, 4.539, 6.283], [9.123, 6.145, 10.211], [2.603, 8.732, 9.887], [3.137, 3.019, 6.58], [5.168, 0.045, 8.124], [8.206, 8.943, 8.451], [1.396, 9.707, 9.387], [0.126, 0.5, 6.209], [1.202, 4.577, 5.69], [2.591, 0.856, 7.996], [0.931, -0.42, 16.658], [9.595, 8.329, 7.872], [6.825, 8.054, 6.133], [3.928, 9.605, 10.207], [2.78, 1.459, 6.495], [4.407, 1.732, 10.076], [8.992, 4.563, 5.888], [8.198, 6.347, 11.535], [10.44, 6.802, 5.898], [4.743, 3.918, 19.092], [10.389, 5.257, 6.371], [2.04, 9.382, 12.542], [3.793, 6.082, 8.507], [0.814, 9.116, 13.59], [9.315, 3.591, 9.999], [9.045, 2.374, 10.999], [3.939, 5.173, 5.395], [8.042, 10.459, 7.885], [7.034, 8.044, 7.762], [0.086, 0.824, 7.822], [4.993, 6.322, 7.464], [9.786, 8.22, 6.257], [7.77, 4.099, 6.878], [8.237, 8.955, 10.059], [9.235, 4.966, 9.098], [4.947, 0.274, 9.722], [6.305, 4.276, 6.22], [5.329, 0.082, 6.501], [8.07, 4.563, 13.985], [7.97, 1.132, 6.774], [10.423, 5.112, 8.006], [1.958, 8.321, 11.334], [9.454, 1.836, 16.862], [3.735, 2.739, 21.834], [5.066, 6.206, 25.346], [0.018, 5.676, 18.342], [5.051, 6.374, 17.084], [3.666, 9.044, 16.404], [3.796, -0.647, 21.647], [5.706, 8.258, 19.571], [7.829, 0.954, 23.584], [1.109, 7.951, 24.972], [3.695, 9.703, 23.873], [6.573, 3.663, 17.036], [8.943, 2.705, 23.873], [7.788, 4.391, 21.156], [5.107, 4.449, 23.39], [8.564, 8.142, 19.722], [6.24, 5.526, 20.504], [8.97, 6.054, 21.726], [7.508, 6.201, 25.398], [2.256, 9.702, 25.397], [2.58, 4.453, 23.585], [8.996, 3.245, 14.335], [-0.184, 6.204, 25.344], [3.865, 4.316, 15.083], [5.066, 2.702, 25.348], [-0.141, 7.951, 23.387], [2.257, 2.702, 25.4], [1.108, 4.452, 24.972], [7.508, 9.702, 25.396], [6.361, 7.951, 24.974], [2.557, 4.407, 17.574], [1.109, 0.95, 24.972], [1.634, 1.612, 18.329], [-0.143, 4.453, 23.386], [8.889, 9.747, 17.581], [4.486, 4.455, 21.034], [3.828, 6.22, 21.817], [2.58, 0.954, 23.584], [7.831, 7.952, 23.583], [7.828, 4.453, 23.582], [7.27, 9.456, 19.094], [4.128, 1.311, 19.61], [3.798, 6.631, 19.289], [3.246, 8.989, 19.19], [7.508, 2.704, 25.4], [5.107, 0.944, 23.39], [4.196, 7.957, 20.817], [-0.144, 0.943, 23.388], [6.298, 5.193, 18.364], [6.757, 0.131, 20.631], [6.36, 0.95, 24.974], [9.852, 0.932, 21.112], [7.561, -0.262, 16.209], [1.79, 6.009, 19.04], [5.284, 1.225, 21.28], [7.942, 2.451, 17.972], [3.694, 2.704, 23.876], [3.413, 2.645, 18.18], [2.257, 6.202, 25.398], [5.108, 7.95, 23.39], [9.271, 9.658, 21.814], [8.945, 9.703, 23.871], [6.36, 4.452, 24.974], [2.58, 7.952, 23.583], [-0.184, 2.704, 25.342], [3.695, 6.204, 23.874], [5.067, 9.703, 25.346], [-0.184, 9.703, 25.344], [8.382, 5.827, 14.932], [9.854, 7.808, 21.098], [9.2, 2.872, 21.728], [8.945, 6.203, 23.871], [4.28, 2.77, 11.784], [4.723, 2.025, 13.699], [1.141, 7.276, 20.475], [7.686, 6.35, 17.435], [2.286, 3.055, 12.156], [10.221, 7.789, 15.357], [6.643, 6.944, 15.706], [6.565, 4.119, 14.358], [4.346, 8.11, 17.79], [10.254, 2.086, 12.13], [9.273, 0.102, 14.706], [2.302, 6.99, 17.154], [7.983, 4.082, 19.225], [9.647, 6.118, 16.6], [2.517, 5.404, 15.913], [0.389, -0.338, 19.709], [8.324, 10.228, 12.47], [5.207, 2.98, 15.131], [6.27, 3.004, 21.333], [0.823, 5.103, 15.493], [9.051, 1.403, 19.36], [2.846, 6.886, 14.523], [6.238, 8.903, 17.178], [1.101, 3.649, 21.737], [6.851, 0.82, 17.822], [6.999, 1.362, 14.943], [0.034, 0.545, 17.872], [2.295, 4.47, 20.334], [7.756, 8.622, 14.932], [2.399, 0.215, 20.089], [8.43, 1.544, 13.74], [9.341, 8.69, 13.894], [5.456, 7.448, 14.195], [4.335, 2.075, 16.585], [8.857, 7.529, 12.49], [1.777, 8.537, 15.585]]}, "run_times": ["melt and quench of 2 cells with the learned potential PET-MAD, 64 runs (180 atoms): 2,372 to 5,645 s each on 4 vCPUs (AMD EPYC, Intel Xeon).", "r²SCAN relaxation, 128 runs (180 atoms): 135 to 1,018 s each on 16 vCPUs (AMD EPYC, Intel Xeon).", "HSE06 single point, 4 runs (180 atoms): 771 to 895 s each on 16 vCPUs (AMD EPYC)."]}